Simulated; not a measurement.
{"material": "amorphous SiO₂/largely crystalline HfO₂ with an oxide layer of 50% B and 50% Lu", "family": "dipole layers between amorphous silica and largely crystalline hafnia", "design": {"dopant": "B", "codopant": "Lu", "share": 50}, "added_cations_1e14_per_cm2": {"B": 3.63, "Lu": 3.63}, "method": "Learned potentials made this structure. NEP89 quenched the two films, and PET-MAD relaxed them, and then, with every mass set to 25 u, melted the middle of the stack at 5000 K, held it at 3200 K for 4.5 ps, cooled it to 1400 K in 9 ps and then to 100 K, and relaxed it. r²SCAN at 500 eV (PAW, Γ point, dipole correction) then relaxed it for up to 12 steps, towards 0.12 eV/Å. Atoms tagged 0 stayed where the potentials put them, and those tagged 2 moved as one body. The undoped stacks' and crystalline oxides' values were calculated beforehand in the DFT code, with the same PAW files. A threshold shift is the vacuum step of a blank, which is the same stack with a layer of HfO₂, less this stack's.", "check_against_measurements": "This method missed its check: for six elements, differences between mean shifts were 0.32 V off, where 0.25 was allowed and predicting no change gives 0.44. That supports a large change's direction, and not its size. The other quantities are unchecked. No measured shift was compared for B. No measured shift was compared for Lu.", "limits": "There is no silicon channel, gate metal or fixed charge, and the layer was put at the interface by hand. The potentials have no explicit long-range electrostatics. PET-MAD's energies favour large dipoles more than r²SCAN's do, so it probably exaggerates differences between layers. The slab's free faces can set its gap. The melt's height is fixed by an assumed volume for each oxide, which the added thickness mostly repeats.", "note": "This is one small glass. Its step scatters from glass to glass by 0.6 to 1.2 V, depending on the layer, so only the mean of many is a prediction. A state's shares are as the DFT code divides it among the atoms, and another division would give other shares.", "zero_of_the_shifts": "The blank only adds HfO₂ to HfO₂, which should shift nothing, yet its vacuum step lies 0.26 ± 0.05 V from that of the stack with no layer, for an unknown cause. So the zero of these shifts is unsure by about that much, and those from the blank were mostly more negative than the measured ones. This layer's mean shift is negative from the blank and positive from the stack with no layer, so the calculation doesn't show which way it moves a threshold.", "threshold_shift_of_all_cells_V": {"mean": -0.141, "standard_error": 0.079, "cells": 125, "mean_from_the_stack_with_no_layer": 0.133}, "r2SCAN": {"vacuum_step_hafnia_less_silica_eV": -1.357, "slab_gap_eV": 4.09, "highest_filled_state_shares": {"O": 0.95, "Si": 0.0, "Hf": 0.04, "Lu": 0.0, "B": 0.0}, "lowest_empty_state_shares": {"O": 0.5, "Si": 0.02, "Hf": 0.24, "Lu": 0.22, "B": 0.03}, "threshold_shift_V": -0.647, "largest_force_left_eV_per_angstrom": 0.054, "dopants": {"B": {"effective_coordination_number": 2.97, "oxygen_bond_angstrom": 1.366, "share_of_its_oxygens_on_Si": 0.27, "share_of_its_oxygens_on_Hf": 0.55}, "Lu": {"effective_coordination_number": 5.24, "oxygen_bond_angstrom": 2.223, "share_of_its_oxygens_on_Si": 0.56, "share_of_its_oxygens_on_Hf": 0.61}}, "Si_O_Si_bridges": 40, "oxygens_on_one_Si": 17, "O_O_bonds": 0}, "structure_from_the_learned_potentials": {"cell_angstrom": [10.5, 10.5, 30.0], "elements": "O O Si O Si Si Si O O O O Si O O O O O O O Si O Si O Si O Si Si O O Si O Si O O O O O Si O O Si O Si Si O O Si O O O O Si Si O O O Si O Si O O O O O O O O Si O Si Si O Hf O O Hf O Hf O O Hf O Hf O O O O O Hf Hf O O Hf O O O O Hf O O Hf O O O O O O O Hf Hf O O O O Hf O Hf O Hf Hf O O Hf Hf Hf O O Hf O O Hf O Hf O O O O Hf O Hf O O O O O O Lu O Lu B B O B O O Lu O O O O B O O Lu", "tags": "01110001101101101001010101101101101111000100010111111011000110001001110122111111122221211221121121211211112212212122222112221121222221112211212111111111111111111111", "positions_angstrom": [[1.367, 3.552, 9.501], [10.127, 4.371, 11.145], [6.864, 4.899, 10.019], [5.18, 7.203, 13.162], [2.68, 0.043, 7.706], [1.785, 3.06, 8.005], [7.221, 2.867, 6.39], [3.323, 4.261, 14.078], [8.776, 8.566, 11.17], [1.906, 1.447, 7.938], [6.301, 9.312, 11.95], [4.875, 8.74, 12.555], [5.672, 4.278, 9.093], [3.852, 5.321, 11.894], [8.454, 5.104, 12.997], [3.459, 10.0, 9.052], [8.132, 8.395, 15.828], [0.466, 3.497, 7.08], [2.461, 7.602, 9.032], [6.017, 8.951, 17.189], [6.526, 1.433, 5.989], [4.549, 5.657, 19.766], [8.234, 2.994, 7.742], [7.603, 9.694, 11.046], [9.153, 5.465, 7.012], [6.057, 3.224, 14.632], [9.623, 1.138, 12.339], [6.089, 9.77, 7.223], [8.273, 0.536, 11.613], [8.733, 5.462, 14.521], [8.081, 5.749, 9.331], [10.369, 8.898, 11.253], [0.18, 1.751, 11.167], [5.876, 3.805, 6.603], [2.569, 10.124, 16.326], [0.461, 7.574, 11.975], [6.232, 5.85, 11.184], [0.76, 3.228, 10.936], [10.291, 7.312, 8.325], [7.688, 7.738, 7.8], [4.943, 3.433, 7.914], [0.21, 10.112, 12.259], [8.811, 6.591, 8.133], [9.366, 3.856, 6.86], [3.839, 0.305, 6.558], [3.883, 8.532, 11.233], [5.399, 0.698, 6.955], [1.509, 5.705, 13.225], [9.677, 0.733, 13.985], [9.054, 2.647, 12.778], [5.968, 7.54, 16.343], [8.769, 3.937, 11.918], [5.324, 5.686, 12.513], [5.242, 8.067, 9.013], [7.575, 3.711, 10.858], [7.107, 8.983, 18.404], [3.756, 8.474, 9.584], [8.5, 3.417, 5.47], [6.584, 8.789, 8.39], [1.974, 3.432, 11.989], [1.274, 8.139, 14.499], [1.533, 9.385, 7.41], [3.312, 3.668, 7.703], [7.314, 9.8, 9.439], [7.42, 6.241, 15.056], [0.505, 9.265, 9.802], [5.182, 1.82, 8.145], [0.702, 7.042, 13.469], [5.843, 4.435, 13.513], [2.631, 4.683, 12.715], [1.046, 8.33, 8.588], [6.744, 3.384, 18.541], [8.347, 9.719, 22.995], [4.849, 0.654, 24.522], [6.001, 10.179, 16.119], [0.946, 0.181, 17.583], [0.467, 6.541, 19.755], [8.383, 3.398, 17.226], [8.334, 7.057, 20.292], [4.403, 1.452, 17.489], [10.02, 2.884, 20.375], [10.094, 5.587, 22.714], [1.342, 4.468, 22.999], [3.097, 0.331, 22.711], [3.095, 5.578, 22.704], [4.298, 9.752, 13.736], [10.097, 0.336, 22.703], [8.366, 1.432, 17.083], [1.3, 5.187, 18.709], [6.597, 7.054, 24.096], [1.345, 0.653, 24.524], [5.355, 6.817, 20.453], [2.977, 2.895, 20.442], [1.342, 3.095, 24.473], [6.901, 1.905, 14.314], [1.498, 6.528, 17.154], [4.842, 3.096, 24.477], [4.136, 0.559, 15.5], [3.094, 3.052, 22.517], [8.456, 1.566, 20.548], [6.739, 2.596, 20.422], [8.344, 5.907, 24.53], [1.088, 9.653, 20.838], [9.971, 3.95, 18.514], [4.569, 8.89, 17.953], [1.277, 4.136, 20.694], [10.095, 8.31, 22.516], [6.596, 8.308, 22.513], [6.729, 8.164, 20.437], [10.096, 7.057, 24.101], [4.846, 5.905, 24.518], [4.633, 4.35, 20.755], [10.097, 3.06, 22.516], [8.332, 3.982, 20.862], [3.097, 7.052, 24.092], [3.096, 8.304, 22.508], [10.097, 1.803, 24.097], [6.598, 0.335, 22.705], [6.597, 1.801, 24.101], [4.894, 3.472, 17.357], [5.099, 9.567, 20.79], [8.347, 0.653, 24.523], [1.346, 9.718, 22.995], [3.096, 1.801, 24.101], [10.014, 8.08, 20.375], [4.661, 1.823, 20.437], [8.345, 8.348, 24.469], [4.639, 0.175, 19.228], [4.845, 8.346, 24.466], [8.348, 3.095, 24.471], [4.845, 4.464, 22.998], [6.597, 5.583, 22.707], [8.346, 4.47, 23.001], [1.445, 1.551, 20.824], [2.343, 1.589, 14.684], [3.82, 4.964, 16.237], [1.348, 8.347, 24.467], [4.847, 9.718, 22.995], [2.444, 0.198, 19.173], [8.485, 0.169, 19.042], [1.348, 5.906, 24.525], [10.062, 9.109, 18.505], [6.591, 3.056, 22.52], [10.393, 9.828, 16.08], [1.89, 3.681, 15.86], [4.677, 2.593, 15.32], [3.703, 6.845, 17.297], [3.077, 6.213, 19.299], [1.078, 10.292, 14.345], [1.614, 0.277, 20.31], [3.0, 4.308, 15.364], [2.966, 3.632, 18.587], [1.656, 2.348, 15.617], [9.149, 4.372, 15.628], [9.921, 6.604, 14.461], [10.325, 7.795, 16.373], [10.284, 1.206, 18.944], [6.565, 0.848, 19.191], [5.147, 5.396, 18.273], [6.591, 3.836, 16.098], [7.208, 7.404, 15.689], [0.755, 1.783, 16.449], [8.389, 9.554, 20.774], [8.039, 0.379, 15.26]]}, "structure_after_r2SCAN": {"cell_angstrom": [10.5, 10.5, 30.0], "elements": "O O Si O Si Si Si O O O O Si O O O O O O O Si O Si O Si O Si Si O O Si O Si O O O O O Si O O Si O Si Si O O Si O O O O Si Si O O O Si O Si O O O O O O O O Si O Si Si O Hf O O Hf O Hf O O Hf O Hf O O O O O Hf Hf O O Hf O O O O Hf O O Hf O O O O O O O Hf Hf O O O O Hf O Hf O Hf Hf O O Hf Hf Hf O O Hf O O Hf O Hf O O O O Hf O Hf O O O O O O Lu O Lu B B O B O O Lu O O O O B O O Lu", "tags": "01110001101101101001010101101101101111000100010111111011000110001001110122111111122221211221121121211211112212212122222112221121222221112211212111111111111111111111", "positions_angstrom": [[1.367, 3.552, 9.501], [10.111, 4.38, 11.092], [6.854, 4.919, 10.006], [5.13, 7.193, 13.13], [2.68, 0.043, 7.706], [1.785, 3.06, 8.005], [7.221, 2.867, 6.39], [3.38, 4.301, 13.965], [8.764, 8.551, 11.164], [1.906, 1.447, 7.938], [6.292, 9.28, 11.939], [4.857, 8.735, 12.534], [5.672, 4.278, 9.093], [3.85, 5.321, 11.767], [8.464, 5.15, 12.929], [3.459, 10.0, 9.052], [8.142, 8.486, 15.667], [0.466, 3.497, 7.08], [2.461, 7.602, 9.032], [6.024, 9.027, 17.08], [6.526, 1.433, 5.989], [4.533, 5.764, 19.625], [8.234, 2.994, 7.742], [7.589, 9.677, 11.044], [9.153, 5.465, 7.012], [6.078, 3.245, 14.525], [9.604, 1.162, 12.297], [6.089, 9.77, 7.223], [8.246, 0.521, 11.625], [8.755, 5.52, 14.442], [8.081, 5.749, 9.331], [10.351, 8.891, 11.233], [0.156, 1.75, 11.122], [5.876, 3.805, 6.603], [2.58, 10.202, 16.246], [0.478, 7.57, 11.917], [6.231, 5.907, 11.136], [0.738, 3.231, 10.919], [10.291, 7.312, 8.325], [7.688, 7.738, 7.8], [4.943, 3.433, 7.914], [0.179, 10.112, 12.225], [8.811, 6.591, 8.133], [9.366, 3.856, 6.86], [3.839, 0.305, 6.558], [3.856, 8.541, 11.224], [5.399, 0.698, 6.955], [1.551, 5.736, 13.184], [9.732, 0.815, 13.939], [9.031, 2.671, 12.722], [5.986, 7.627, 16.219], [8.754, 3.963, 11.872], [5.302, 5.697, 12.442], [5.242, 8.067, 9.013], [7.543, 3.723, 10.84], [7.13, 9.05, 18.274], [3.756, 8.474, 9.584], [8.5, 3.417, 5.47], [6.584, 8.789, 8.39], [1.938, 3.434, 11.981], [1.317, 8.183, 14.42], [1.533, 9.385, 7.41], [3.312, 3.668, 7.703], [7.314, 9.8, 9.439], [7.446, 6.305, 14.976], [0.505, 9.265, 9.802], [5.182, 1.82, 8.145], [0.74, 7.069, 13.415], [5.864, 4.45, 13.407], [2.64, 4.704, 12.626], [1.046, 8.33, 8.588], [6.746, 3.461, 18.414], [8.328, 9.837, 22.854], [4.83, 0.773, 24.382], [6.012, 10.254, 16.02], [0.945, 0.27, 17.478], [0.42, 6.648, 19.541], [8.383, 3.446, 17.116], [8.314, 7.15, 20.197], [4.409, 1.535, 17.378], [10.006, 2.986, 20.252], [10.076, 5.705, 22.573], [1.324, 4.586, 22.858], [3.078, 0.449, 22.57], [3.077, 5.696, 22.564], [4.282, 9.756, 13.696], [10.078, 0.454, 22.562], [8.377, 1.474, 16.984], [1.291, 5.259, 18.562], [6.578, 7.172, 23.955], [1.326, 0.771, 24.383], [5.328, 6.927, 20.32], [2.964, 2.99, 20.308], [1.324, 3.213, 24.333], [6.895, 1.908, 14.222], [1.494, 6.604, 17.009], [4.823, 3.215, 24.336], [4.151, 0.639, 15.421], [3.076, 3.171, 22.376], [8.445, 1.672, 20.396], [6.728, 2.69, 20.295], [8.325, 6.025, 24.389], [1.069, 9.767, 20.696], [9.964, 4.023, 18.384], [4.583, 8.972, 17.847], [1.274, 4.254, 20.542], [10.077, 8.428, 22.376], [6.577, 8.426, 22.372], [6.713, 8.262, 20.31], [10.078, 7.175, 23.961], [4.828, 6.023, 24.378], [4.596, 4.462, 20.618], [10.078, 3.178, 22.375], [8.313, 4.08, 20.727], [3.078, 7.17, 23.951], [3.078, 8.422, 22.368], [10.079, 1.921, 23.956], [6.579, 0.454, 22.565], [6.578, 1.919, 23.96], [4.905, 3.564, 17.242], [5.084, 9.674, 20.667], [8.329, 0.772, 24.382], [1.327, 9.836, 22.854], [3.078, 1.92, 23.961], [9.992, 8.171, 20.246], [4.652, 1.931, 20.31], [8.327, 8.467, 24.328], [4.621, 0.279, 19.114], [4.827, 8.464, 24.326], [8.33, 3.213, 24.33], [4.827, 4.582, 22.858], [6.578, 5.701, 22.566], [8.328, 4.588, 22.86], [1.408, 1.671, 20.747], [2.371, 1.653, 14.576], [3.841, 5.06, 16.106], [1.33, 8.465, 24.327], [4.829, 9.836, 22.854], [2.436, 0.369, 19.079], [8.477, 0.266, 18.912], [1.33, 6.024, 24.384], [10.046, 9.189, 18.375], [6.572, 3.174, 22.379], [10.412, 9.902, 15.967], [1.919, 3.756, 15.735], [4.687, 2.664, 15.225], [3.681, 6.945, 17.146], [3.056, 6.298, 19.151], [1.129, 10.34, 14.248], [1.572, 0.416, 20.196], [3.035, 4.376, 15.243], [2.97, 3.709, 18.447], [1.681, 2.423, 15.498], [9.178, 4.438, 15.55], [9.945, 6.657, 14.385], [10.33, 7.882, 16.29], [10.3, 1.287, 18.846], [6.551, 0.919, 19.075], [5.149, 5.494, 18.144], [6.622, 3.883, 15.969], [7.22, 7.486, 15.566], [0.781, 1.864, 16.337], [8.377, 9.654, 20.646], [8.073, 0.388, 15.173]]}, "run_times": ["melt and quench of 2 cells with the learned potential PET-MAD, 64 runs (164 atoms): 3,859 to 5,714 s each on 4 vCPUs (AMD EPYC, Intel Xeon).", "r²SCAN relaxation, 127 runs (164 atoms): 118 to 786 s each on 16 vCPUs (AMD EPYC, Intel Xeon).", "HSE06 single point, 4 runs (164 atoms): 453 to 815 s each on 16 vCPUs (AMD EPYC, Intel Xeon)."]}